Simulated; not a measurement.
{"formula": "SbOF", "space_group": "P2_1/c", "property": "relaxed structure and formation energy", "method": {"name": "r²SCAN+rVV10", "program": "our DFT code", "known_error": "On layered crystals in our tests, it missed measured formation enthalpies by 0.08 eV per atom and volumes by 1.9% on average; but in 131 F-rich crystals, r²SCAN+rVV10, mostly without a U, made every volume smaller than the measured one, by 6% on average. Its competing phases and elements may have used any of our builds. Put on one zero, their energies agreed within 0.13 meV per atom in nine of ten, but about one magnetic run in fifty ended in another state."}, "notes": ["A learned potential took the relaxation's first steps, and DFT finished it. No distortion of lower symmetry was looked for, except any that an order of spins or orbitals brings, so the crystal may be unstable against one.", "The values with spin–orbit coupling rest on a further run, with no atom moved. All the others leave it out. In our tests on six compounds, our DFT code and VASP differed by 0.01 eV per atom on average in the coupling's effect on the formation energy.", "The hull is built from a list of measured and predicted phases of these elements, in the same method. Most of those were relaxed by a learned potential and then loosely by DFT, which in a few left the potential's cell as it was.", "The formation energy is relative to rhombohedral Sb, O₂ molecules and F₂ molecules.", "The gap in r²SCAN+rVV10 is typically 20 to 30% too narrow, by our tests."], "structure": {"cell": {"a": 6.433, "b": 4.58, "c": 6.356, "beta": 103.05}, "sites": [["Sb", "4e", 0.2162, 0.0648, 0.1959], ["O", "4e", 0.033, 0.2088, 0.8774], ["F", "4e", 0.3175, 0.7135, 0.9695]], "relaxed_in": "r²SCAN+rVV10", "before_relaxation": {"source": "a calculated one from the Alexandria database", "space_group": "P2_1/c", "cell": {"a": 6.718, "b": 4.934, "c": 6.258, "beta": 101.21}, "sites": [["Sb", "4e", 0.2094, 0.0432, 0.1861], ["O", "4e", 0.0497, 0.1787, 0.867], ["F", "4e", 0.3033, 0.6941, 0.9926]]}}, "values": {"formation_energy_eV_per_atom": -1.919, "energy_above_hull_meV_per_atom": 25, "cohesive_energy_eV_per_atom": 4.1, "band_gap_eV": 3.72, "gap_is_direct": false, "least_direct_gap_eV": 3.84, "density_g_per_cm3": 5.71, "volume_Å3_per_atom": 15.2, "magnetic_order": "none", "formation_energy_with_spin_orbit_eV_per_atom": -1.905, "band_gap_with_spin_orbit_eV": 3.66, "least_direct_gap_with_spin_orbit_eV": 3.75, "dimensions_of_bonding": 2, "is_polar": false, "nearest_neighbours_Å": {"Sb–O": 2.01, "Sb–F": 2.14}, "neighbours": {"Sb": "3 O (1 at 2.01, 1 at 2.10 and 1 at 2.20 Å) and 2 F at 2.14 and 2.35 Å", "O": "3 Sb (1 at 2.01, 1 at 2.10 and 1 at 2.20 Å)", "F": "2 Sb at 2.14 and 2.35 Å (146° apart)"}, "shortest_distances_of_other_pairs_Å": {"Sb–Sb": 3.34}, "lowest_mixture_of_other_formulas": [{"formula": "Sb3O2F5", "space_group": "P2/c", "share_of_atoms": 0.667, "formation_energy_eV_per_atom": -2.178, "structure_is_from": "the Materials Project"}, {"formula": "Sb2O3", "space_group": "Pccn", "share_of_atoms": 0.333, "formation_energy_eV_per_atom": -1.449, "structure_is_from": "the Materials Project"}], "energy_above_that_mixture_meV_per_atom": 16}, "measured": ["Measured on SbOF (Pnma): volume 16.62 Å³/atom (diffraction)."], "notes_on_the_results": {"notes": ["Through its 3 O and 2 F, Sb shares an edge with 1 Sb, and corners with 6 Sb (Sb–O/F–Sb 114 to 146°).", "The strongest bonds, judged by their lengths, form layers, and the shortest contact between those is F–F at 3.01 Å.", "The crystal lies 25 meV per atom above another structure of this formula, a measured one (COD 1528321) in space group Pnma, whose strongest bonds, judged by their lengths, form chains. That structure has a formation energy of −1.944 eV per atom and 16.1 Å³ per atom, and is listed with 12 atoms in its primitive cell. On its own mesh of k-points, that structure's gap is 3.6 eV in r²SCAN+rVV10.", "The Sb₂O₃ in the mixture lies 4 meV per atom below its usual form, which is in space group Fd-3m (COD 9007609).", "No moments survive from a start with parallel spins.", "The band gap is indirect, from the zone-boundary point k = (0.5, 0, 0) to a point near k = (0.27, 0.23, −0.06). The least direct gap lies at a point near k = (0.24, 0.09, 0.05). Here k is in the reciprocal axes of the conventional cell."]}, "run_times": {"relaxation_and_ground_state": ["The learned potential PET-MAD, first guess at the structure, which DFT may not use (12 atoms): 16 s on 4 vCPUs (AMD EPYC).", "Our DFT code, r²SCAN+rVV10 single point, 2 runs (12 atoms): 6 s (36 k-points) and 15 s (54 k-points, spin-polarised) on 4 vCPUs (Intel Xeon).", "Our DFT code, r²SCAN+rVV10 relaxation, 2 runs (12 atoms): 8 s (200 k-points, 2 steps) and 14 s (54 k-points, 14 steps) on 16 vCPUs (Intel Xeon).", "Our DFT code, r²SCAN+rVV10 single point with band energies (12 atoms, 54 k-points, bands at 112 k-points): 8 s on 16 vCPUs (Intel Xeon).", "Our DFT code, r²SCAN+rVV10 single point with band energies, 2 runs (12 atoms, 54 k-points): 14 s (bands at 45 k-points) and 18 s (bands at 43 k-points) on 4 vCPUs (Intel Xeon).", "Our DFT code, r²SCAN+rVV10+SOC single point with band energies (12 atoms, 36 k-points, bands at 15 k-points): 10 s on 16 vCPUs (Intel Xeon).", "Together these used 15 vCPU-minutes."]}}